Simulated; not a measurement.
{"formula": "NiAl", "space_group": "C2/m", "property": "Bader charges", "method": {"name": "r²SCAN, with Bader's analysis of the density", "program": "our DFT code", "known_error": "In our tests on over 100 crystals, our DFT code's and VASP's mean charges of an element differed by 0.01 e in the median, and by about 0.3 e at most, in perchlorates, where our DFT code's match a calculation with all the electrons."}, "notes": ["Sites are numbered by element in the order of the structure's list, and are given only where an element's atoms differ by 0.05 e or more.", "A Bader charge is not an oxidation state: in a salt it's usually smaller, and in an alloy it also counts how the atoms share the space.", "Our own script averages the atoms' charges, and gives any maximum of the density on a bond between two like atoms of a non-metal or metalloid to those atoms.", "Electrons between the atoms, as in an electride, count as an atom's unless the density has a maximum there."], "values": {"mean_charges_e": {"Ni": -1.83, "Al": 1.83}, "charges_of_unlike_sites_e": {"Ni1": -1.57, "Ni2": -1.76, "Ni3": -2.04, "Al1": 1.89, "Al2": 1.81, "Al3": 1.83}, "mean_basin_volumes_Å3": {"Ni": 18.5, "Al": 6.7}}, "structure": {"cell": {"a": 11.518, "b": 3.953, "c": 6.59, "beta": 122.67}, "sites": [["Ni", "2a", 0, 0, 0], ["Ni", "4i", 0.1017, 0, 0.4444], ["Ni", "4i", 0.2565, 0, 0.2806], ["Al", "2d", 0, 0.5, 0.5], ["Al", "4i", 0.1541, 0, 0.8519], ["Al", "4i", 0.372, 0, 0.7553]], "relaxed_in": "r²SCAN", "starting_structure": "a calculated one from the Alexandria database"}, "ground_state": {"method": "r²SCAN", "program": "our DFT code", "energy_above_hull_meV_per_atom": 96, "magnetic_order": "none"}, "notes_on_the_results": {"notes": ["The remaining notes are on the crystal's structure and ground state.", "The crystal lies 96 meV per atom above another structure of this formula, a measured one (COD 9008802) in space group Pm-3m."]}, "run_times": {"this_property": ["Our DFT code, r²SCAN single point with Bader charges (10 atoms, 735 k-points): 31 s on 16 vCPUs (Intel Xeon)."]}}